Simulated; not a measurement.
{"formula": "Ba2InSbSe5", "space_group": "Cmc2_1", "property": "relaxed structure and ground state", "method": {"name": "BEEF-vdW", "program": "VASP 6.6.1", "in_general": "The crystal is relaxed with density functional theory in VASP, a plane-wave PAW code, using BEEF-vdW, a nonlocal van der Waals functional that was trained on molecules, solids and surfaces, with spin. DFT starts from a learned potential's guess (PET-MAD or PET-OMat) where that lies near the starting structure, and from the starting structure too where the guess goes far. A few collinear magnetic orders are tried wherever a moment survives, and the relaxation keeps the starting symmetry unless such an order lowers it. All this is at 0 K, for perfectly ordered crystals, without zero-point energy, spin–orbit coupling or a Hubbard U. VASP gives the energies, forces and stresses, and our own optimiser moves the atoms and the cell, with the stress corrected for the finite cutoff."}, "structure": {"cell": {"a": 4.375, "b": 19.458, "c": 13.419}, "sites": [["Ba", "4a", 0, 0.1135, 0], ["Ba", "4a", 0, 0.1287, 0.3773], ["In", "4a", 0, 0.4395, 0.2408], ["Sb", "4a", 0, 0.2185, 0.6637], ["Se", "4a", 0, 0.0437, 0.6291], ["Se", "4a", 0, 0.2825, 0.0221], ["Se", "4a", 0, 0.3113, 0.3186], ["Se", "4a", 0, 0.354, 0.6859], ["Se", "4a", 0, 0.4967, 0.911]], "relaxed_in": "BEEF-vdW", "starting_structure": "a measured one from the Crystallography Open Database", "before_relaxation": {"space_group": "Cmc2_1", "cell": {"a": 4.305, "b": 18.968, "c": 13.034}, "sites": [["Ba", "4a", 0, 0.1133, 0], ["Ba", "4a", 0, 0.128, 0.3789], ["In", "4a", 0, 0.4389, 0.238], ["Sb", "4a", 0, 0.2205, 0.6642], ["Se", "4a", 0, 0.0442, 0.6281], ["Se", "4a", 0, 0.2834, 0.0225], ["Se", "4a", 0, 0.3099, 0.3173], ["Se", "4a", 0, 0.3561, 0.6868], ["Se", "4a", 0, 0.4982, 0.9101]]}}, "values": {"volume_Å3_per_atom": 31.73, "density_g_per_cm3": 5.27, "formation_energy_eV_per_atom": -1.227, "band_gap_eV": 0.84, "least_direct_gap_eV": 1.18, "magnetic_order": "none"}, "measured": ["Measured at 153 K: a = 4.305 Å, b = 18.968 Å and c = 13.034 Å (Hao et al., Journal of Solid State Chemistry, 2012; COD 1562734). The relaxed volume is 7.3% larger. In the measured cell, the relaxed fractional coordinates put every atom within 0.05 Å of its measured place."], "notes_on_the_results": {"notes": ["Relaxed Ba₂InSbSe₅: space group Cmc2_1, 18 atoms in the primitive cell, 31.73 Å³ per atom, 5.27 g/cm³", "Neighbours: Ba1 and Ba2 have 8 Se at 3.30 to 3.76 Å. In has 4 Se (1 at 2.60, 2 at 2.67 and 1 at 2.70 Å) [InSe₄ tetrahedron, angles 96 to 116°]. Sb has 6 Se at 2.65 to 3.43 Å. Se1 has 2 In at 2.67 Å (110° apart), 1 Sb at 3.43 Å and 2 Ba at 3.52 and 3.76 Å. Se2 has 2 Sb at 2.90 Å (98° apart) and 3 Ba (1 at 3.30 and 2 at 3.40 Å). Se3 has 1 In at 2.70 Å, 2 Sb at 3.07 Å and 3 Ba (2 at 3.59 and 1 at 3.64 Å). Se4 has 1 Sb at 2.65 Å and 4 Ba (2 at 3.38 and 2 at 3.39 Å). Se5 has 1 In at 2.60 Å and 4 Ba (2 at 3.31 and 2 at 3.37 Å). The shortest In–Sb distance is 3.91 Å.", "Formation energy: −1.227 eV per atom, from bcc Ba (space group Im-3m), tetragonal In (space group I4/mmm), rhombohedral Sb (space group R-3m) and trigonal Se (space group P3_121).", "Magnetism: no moments survive from a start with parallel spins.", "Band gap (BEEF-vdW): 0.84 eV, indirect, from a point near k = (0.27, 0.98, 0) to Γ. The least direct gap is 1.18 eV, at Γ. Here k is in the reciprocal axes of the conventional cell."]}, "run_times": {"this_calculation": ["VASP, BEEF-vdW single point, 2 runs (18 atoms): 84 s (10 k-points, spin-polarised, light settings) and 5.5 min (40 k-points) on 32 vCPUs (AMD EPYC).", "The learned potential PET-OMat, finite-difference Hessian to precondition DFT's relaxation (18 atoms): 15 s on 4 vCPUs (AMD EPYC).", "VASP, BEEF-vdW relaxation (18 atoms, 20 k-points, 3 steps): 3.2 min on 32 vCPUs (AMD EPYC).", "VASP, BEEF-vdW single point with band energies (18 atoms, 40 k-points, bands at 77 k-points): 8.2 min on 32 vCPUs (AMD EPYC).", "Together these used 9.7 vCPU-hours."]}}